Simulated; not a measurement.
{"material": "amorphous SiO₂/largely crystalline HfO₂ with an oxide layer of Nb, at 3.6×10¹⁴ cations/cm²", "family": "thinner and thicker dipole layers between amorphous silica and largely crystalline hafnia", "design": {"dopant": "Nb", "codopant": null, "share": 50, "cations": 4}, "added_cations_1e14_per_cm2": {"Nb": 3.63}, "method": "Learned potentials made this structure. NEP89 quenched the two films, and PET-MAD relaxed them, and then, with every mass set to 25 u, melted the middle of the stack at 5000 K, held it at 3200 K for 4.5 ps, cooled it to 1400 K in 9 ps and then to 100 K, and relaxed it. r²SCAN at 500 eV (PAW, Γ point, dipole correction) then relaxed it for up to 12 steps, towards 0.12 eV/Å. Atoms tagged 0 stayed where the potentials put them, and those tagged 2 moved as one body. The undoped stacks' and crystalline oxides' values were calculated beforehand in the DFT code, with the same PAW files. A threshold shift is the vacuum step of a blank, which is the same stack with a layer of HfO₂, less this stack's. The blank's layer has as many cations as this one. What HSE06 adds to the blank is taken from a blank with eight. No cell was tested for whether bonds still join the silica to the hafnia.", "check_against_measurements": "At this dose the method failed its check. With La, Al and Y, mean shifts from the blank were 0.165 V off, where predicting no shift gives 0.166, though the three came out in the measured order. From the stack with no layer, which wasn't the check's zero, they were 0.05 V off. The measured values were interpolated or scaled from other doses, and the other elements and quantities are unchecked at this one. No measured shift was compared for Nb.", "limits": "There is no silicon channel, gate metal or fixed charge, and the layer was put at the interface by hand. The potentials have no explicit long-range electrostatics. PET-MAD's energies favour large dipoles more than r²SCAN's do, so it probably exaggerates differences between layers. The slab's free faces can set its gap. The melt's height is fixed by an assumed volume for each oxide, which the added thickness mostly repeats.", "note": "This is one small glass. Its step scatters from glass to glass by 0.6 to 1.2 V, depending on the layer, so only the mean of many is a prediction. A state's shares are as the DFT code divides it among the atoms, and another division would give other shares.", "zero_of_the_shifts": "The blank only adds HfO₂ to HfO₂, which should shift nothing, yet its vacuum step lies 0.21 ± 0.05 V from that of the stack with no layer, for an unknown cause. So the zero of these shifts is unsure by about that much, and those from the blank were mostly more negative than the measured ones.", "threshold_shift_of_all_cells_V": {"mean": -0.245, "standard_error": 0.067, "cells": 128, "mean_from_the_stack_with_no_layer": -0.032}, "r2SCAN": {"vacuum_step_hafnia_less_silica_eV": -1.356, "slab_gap_eV": 4.087, "highest_filled_state_shares": {"O": 0.95, "Si": 0.0, "Hf": 0.02, "Nb": 0.02}, "lowest_empty_state_shares": {"O": 0.33, "Si": 0.0, "Hf": 0.05, "Nb": 0.62}, "threshold_shift_V": -0.035, "largest_force_left_eV_per_angstrom": 0.083, "dopants": {"Nb": {"effective_coordination_number": 4.26, "oxygen_bond_angstrom": 1.878, "share_of_its_oxygens_on_Si": 0.38, "share_of_its_oxygens_on_Hf": 0.5}}, "Si_O_Si_bridges": 44, "oxygens_on_one_Si": 8, "O_O_bonds": 0}, "structure_from_the_learned_potentials": {"cell_angstrom": [10.5, 10.5, 29.0], "elements": "O O O O O O O O O O Si O O Si O Si O Si Si Si O O Si O Si Si O O O O O O O O O Si Si Si Si O O O O Si Si Si Si O O O O O O Si O Si Si Si O Si Si O O O Si O O O O O O O O O Hf O O Hf O O O O Hf Hf O Hf Hf O O O O O O O Hf Hf Hf O O O Hf O O O O Hf O O O O O Hf Hf O O O O Hf O O O Hf Hf O O Hf Hf O O O Hf O Hf O O Hf Hf O Hf O Hf O O O O O Nb O O O O O O O Nb O Nb Nb", "tags": "11111101011001100110110011000111111010000000110010101101010001010100000021221212222211112112111112211221111222121222221121212211222221111121221111111111111111", "positions_angstrom": [[3.912, 6.186, 13.271], [6.787, 0.111, 15.322], [10.409, 7.803, 11.426], [9.569, 10.003, 11.525], [9.844, 5.243, 11.631], [10.25, 3.767, 13.764], [4.453, 9.65, 7.142], [5.63, 1.596, 13.096], [8.537, 1.467, 6.694], [7.98, 8.515, 10.228], [3.45, 5.139, 12.128], [7.376, 3.233, 5.381], [0.946, 4.693, 7.383], [4.182, 2.344, 13.135], [5.947, 10.347, 10.812], [6.876, 3.673, 9.304], [5.668, 2.308, 6.906], [6.702, 8.94, 11.194], [0.159, 2.037, 9.832], [7.638, 4.477, 6.422], [7.562, 4.701, 10.35], [6.933, 2.123, 9.837], [7.037, 1.801, 6.166], [3.736, 7.984, 9.201], [9.97, 2.24, 14.276], [9.584, 8.788, 10.378], [4.227, 7.091, 6.795], [0.634, 2.072, 6.974], [2.06, 8.692, 7.276], [3.082, 1.314, 12.536], [4.217, 3.703, 12.251], [3.88, 5.804, 10.694], [3.879, 2.713, 14.684], [9.598, 3.23, 10.023], [0.432, 6.29, 13.904], [10.15, 5.696, 7.406], [10.464, 9.025, 12.523], [1.544, 3.213, 7.712], [5.978, 0.838, 9.553], [6.539, 0.26, 5.789], [0.088, 8.867, 9.108], [5.784, 6.479, 8.771], [7.687, 3.846, 7.92], [4.573, 2.698, 8.032], [1.541, 0.862, 12.485], [4.754, 6.955, 9.958], [0.469, 8.68, 7.526], [9.09, 5.178, 6.281], [5.63, 7.738, 11.079], [5.279, 3.87, 8.946], [9.735, 6.965, 16.185], [10.352, 9.984, 6.75], [1.85, 4.801, 12.287], [0.019, 7.504, 14.912], [9.738, 0.863, 8.881], [0.35, 5.026, 12.902], [5.798, 6.813, 7.164], [9.199, 4.797, 10.231], [4.536, 1.378, 8.988], [9.944, 0.983, 7.28], [3.575, 8.362, 7.612], [3.608, 3.01, 17.52], [6.461, 5.6, 6.335], [0.76, 1.413, 13.771], [6.073, 9.755, 7.005], [0.814, 1.387, 11.137], [9.519, 5.755, 8.9], [6.605, 8.215, 6.853], [3.15, 3.108, 7.371], [6.627, 10.364, 8.421], [1.504, 2.949, 9.3], [10.481, 7.232, 7.009], [4.63, 1.333, 21.802], [4.694, 0.493, 18.223], [1.128, 8.054, 23.192], [1.125, 9.308, 21.608], [6.278, 2.444, 16.581], [6.376, 5.469, 22.091], [6.361, 5.2, 19.948], [1.13, 6.582, 21.804], [6.376, 4.094, 23.561], [8.124, 9.31, 21.609], [9.877, 5.471, 22.091], [4.629, 2.802, 23.193], [8.504, 2.294, 18.569], [1.099, 9.112, 19.489], [9.907, 1.154, 17.655], [1.182, 5.316, 18.04], [8.127, 6.585, 21.801], [9.942, 7.879, 19.787], [2.992, 5.27, 19.854], [1.13, 4.056, 21.611], [1.306, 8.424, 15.336], [5.219, 7.522, 18.915], [2.786, 6.709, 18.268], [1.296, 3.976, 19.502], [2.692, 1.278, 18.211], [2.879, 1.654, 23.619], [2.877, 4.095, 23.57], [9.867, 4.92, 19.894], [7.979, 3.976, 19.49], [9.872, 1.656, 23.619], [2.879, 6.906, 23.619], [8.009, 7.663, 18.316], [8.235, 10.394, 17.825], [6.485, 6.431, 17.864], [2.804, 7.982, 19.869], [6.377, 9.346, 23.567], [8.128, 1.338, 21.793], [4.627, 6.584, 21.8], [2.758, 0.015, 19.905], [9.875, 0.22, 22.092], [4.574, 3.857, 19.447], [6.376, 6.903, 23.618], [9.877, 6.906, 23.617], [4.633, 9.309, 21.606], [4.624, 4.057, 21.61], [2.877, 0.22, 22.091], [3.275, 6.433, 16.223], [2.936, 2.679, 19.83], [1.126, 1.332, 21.808], [4.475, 9.272, 19.443], [4.629, 8.054, 23.191], [9.91, 10.491, 19.928], [2.878, 9.347, 23.56], [8.127, 2.804, 23.188], [6.619, 1.156, 18.143], [6.198, 2.64, 19.465], [8.127, 4.062, 21.605], [6.382, 1.653, 23.616], [8.126, 8.054, 23.192], [9.876, 4.097, 23.563], [6.38, 0.217, 22.091], [6.468, 10.188, 19.857], [8.615, 1.607, 13.587], [9.872, 6.528, 18.153], [8.338, 9.209, 19.516], [5.047, 4.916, 17.721], [1.127, 2.805, 23.196], [3.46, 8.758, 17.555], [2.878, 5.467, 22.096], [9.872, 9.347, 23.564], [1.093, 7.731, 17.979], [9.777, 8.606, 13.921], [4.137, 8.681, 14.714], [6.077, 7.176, 16.064], [2.846, 9.328, 15.901], [1.429, 9.736, 12.623], [0.845, 2.414, 18.367], [7.083, 9.267, 12.743], [2.848, 0.622, 16.139], [1.048, 10.415, 17.859], [5.414, 4.913, 15.063], [8.168, 5.158, 17.899], [4.583, 6.745, 15.003], [9.845, 1.957, 15.863], [7.063, 0.481, 13.667], [4.857, 3.5, 16.128]]}, "structure_after_r2SCAN": {"cell_angstrom": [10.5, 10.5, 29.0], "elements": "O O O O O O O O O O Si O O Si O Si O Si Si Si O O Si O Si Si O O O O O O O O O Si Si Si Si O O O O Si Si Si Si O O O O O O Si O Si Si Si O Si Si O O O Si O O O O O O O O O Hf O O Hf O O O O Hf Hf O Hf Hf O O O O O O O Hf Hf Hf O O O Hf O O O O Hf O O O O O Hf Hf O O O O Hf O O O Hf Hf O O Hf Hf O O O Hf O Hf O O Hf Hf O Hf O Hf O O O O O Nb O O O O O O O Nb O Nb Nb", "tags": "11111101011001100110110011000111111010000000110010101101010001010100000021221212222211112112111112211221111222121222221121212211222221111121221111111111111111", "positions_angstrom": [[3.998, 6.144, 13.184], [6.877, 0.166, 15.415], [10.431, 7.82, 11.403], [9.613, 10.031, 11.504], [9.893, 5.262, 11.585], [10.305, 3.762, 13.682], [4.453, 9.65, 7.142], [5.714, 1.596, 13.11], [8.537, 1.467, 6.694], [7.981, 8.543, 10.247], [3.505, 5.101, 12.053], [7.376, 3.233, 5.381], [0.946, 4.693, 7.383], [4.263, 2.365, 13.068], [5.942, 10.354, 10.817], [6.876, 3.673, 9.304], [5.668, 2.308, 6.906], [6.704, 8.962, 11.215], [0.169, 2.031, 9.82], [7.638, 4.477, 6.422], [7.573, 4.692, 10.352], [6.936, 2.121, 9.83], [7.037, 1.801, 6.166], [3.736, 7.984, 9.201], [10.064, 2.241, 14.205], [9.585, 8.804, 10.377], [4.227, 7.091, 6.795], [0.634, 2.072, 6.974], [2.06, 8.692, 7.276], [3.18, 1.308, 12.485], [4.298, 3.674, 12.108], [3.887, 5.799, 10.632], [3.959, 2.851, 14.575], [9.602, 3.218, 10.025], [0.504, 6.296, 13.816], [10.15, 5.696, 7.406], [10.546, 9.06, 12.471], [1.544, 3.213, 7.712], [5.978, 0.838, 9.553], [6.539, 0.26, 5.789], [0.088, 8.867, 9.108], [5.784, 6.479, 8.771], [7.687, 3.846, 7.92], [4.573, 2.698, 8.032], [1.638, 0.863, 12.414], [4.765, 6.971, 9.954], [0.469, 8.68, 7.526], [9.09, 5.178, 6.281], [5.64, 7.748, 11.088], [5.279, 3.87, 8.946], [9.913, 7.044, 16.104], [10.352, 9.984, 6.75], [1.912, 4.768, 12.235], [0.179, 7.541, 14.809], [9.738, 0.863, 8.881], [0.412, 5.022, 12.835], [5.798, 6.813, 7.164], [9.208, 4.787, 10.22], [4.536, 1.378, 8.988], [9.944, 0.983, 7.28], [3.575, 8.362, 7.612], [3.889, 3.048, 17.34], [6.461, 5.6, 6.335], [0.844, 1.406, 13.692], [6.073, 9.755, 7.005], [0.873, 1.372, 11.089], [9.519, 5.755, 8.9], [6.605, 8.215, 6.853], [3.15, 3.108, 7.371], [6.627, 10.364, 8.421], [1.504, 2.949, 9.3], [10.481, 7.232, 7.009], [4.943, 1.336, 21.558], [5.01, 0.508, 17.968], [1.441, 8.057, 22.948], [1.438, 9.311, 21.365], [6.561, 2.569, 16.298], [6.69, 5.473, 21.847], [6.649, 5.192, 19.699], [1.443, 6.586, 21.56], [6.689, 4.098, 23.318], [8.437, 9.313, 21.365], [10.19, 5.475, 21.848], [4.942, 2.806, 22.949], [8.781, 2.243, 18.389], [1.432, 9.106, 19.249], [10.216, 1.116, 17.536], [1.504, 5.302, 17.816], [8.44, 6.589, 21.558], [10.257, 7.911, 19.558], [3.298, 5.271, 19.64], [1.444, 4.06, 21.368], [1.526, 8.392, 15.144], [5.394, 7.482, 18.581], [3.165, 6.722, 18.086], [1.617, 3.969, 19.267], [3.015, 1.29, 17.979], [3.192, 1.658, 23.375], [3.19, 4.099, 23.326], [10.172, 4.925, 19.654], [8.255, 3.955, 19.241], [10.186, 1.66, 23.375], [3.192, 6.91, 23.376], [8.226, 7.612, 18.257], [8.551, 10.348, 17.565], [6.783, 6.426, 17.595], [3.128, 7.998, 19.675], [6.69, 9.35, 23.323], [8.441, 1.341, 21.549], [4.941, 6.588, 21.556], [3.087, 0.02, 19.663], [10.188, 0.224, 21.848], [4.878, 3.842, 19.216], [6.689, 6.907, 23.375], [10.19, 6.909, 23.374], [4.946, 9.312, 21.363], [4.938, 4.061, 21.367], [3.19, 0.224, 21.848], [3.587, 6.529, 16.024], [3.25, 2.669, 19.633], [1.44, 1.336, 21.565], [4.798, 9.288, 19.197], [4.942, 8.057, 22.947], [10.236, 10.52, 19.665], [3.191, 9.35, 23.317], [8.44, 2.808, 22.944], [6.919, 1.144, 17.741], [6.479, 2.642, 19.11], [8.44, 4.065, 21.362], [6.695, 1.656, 23.372], [8.44, 8.058, 22.949], [10.189, 4.101, 23.319], [6.693, 0.221, 21.847], [6.767, 10.175, 19.599], [8.682, 1.575, 13.58], [10.204, 6.506, 18.013], [8.627, 9.231, 19.28], [5.271, 4.974, 17.492], [1.44, 2.809, 22.952], [3.709, 8.849, 17.361], [3.191, 5.471, 21.852], [10.185, 9.351, 23.32], [1.429, 7.697, 17.787], [9.889, 8.664, 13.888], [4.361, 8.746, 14.508], [6.379, 7.218, 15.817], [3.046, 9.357, 15.715], [1.527, 9.738, 12.526], [1.16, 2.388, 18.176], [7.103, 9.296, 12.767], [3.121, 0.651, 15.889], [1.382, 10.387, 17.595], [5.686, 4.981, 14.827], [8.451, 5.131, 17.66], [4.848, 6.842, 14.773], [10.008, 1.989, 15.788], [7.124, 0.492, 13.719], [5.112, 3.614, 15.918]]}, "run_times": ["melt and quench of 2 cells with the learned potential PET-MAD, 64 runs (158 atoms): 1,985 to 5,702 s each on 4 vCPUs (AMD EPYC, Intel Xeon).", "r²SCAN relaxation, 128 runs (158 atoms): 85 to 743 s each on 16 vCPUs (AMD EPYC, Intel Xeon).", "HSE06 single point, 4 runs (158 atoms): 402 to 542 s each on 16 vCPUs (AMD EPYC)."]}